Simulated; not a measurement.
{"formula": "CoCrO4", "space_group": "Cmcm", "property": "orbital make-up of the electronic states", "method": {"name": "r²SCAN+U (U = 2.3 eV on Co and 1 eV on Cr), with Löwdin's projections of the states", "program": "our DFT code", "known_error": "In our tests on eleven compounds of Cr to Ni, VASP's U, which acts on other orbitals than our DFT code's, gave the d states 1 to 9 points more of the valence edge, in one made the lowest empty state another band's, and moved the d states' centre up by up to 0.4 eV and the anion's p down by up to 0.6 in the five where those were compared, while another choice of orbitals often changes a share by 10 to 60% of itself."}, "notes": ["Our DFT code projects the states on free atoms' orbitals, made orthogonal by Löwdin's method, and our own script averages over energy, so counts and shares are approximate.", "A shell's centre is the mean energy of the middle 80% of its filled states, over all its element's atoms, and its marks are the means around their 10% and 90% points. Its count includes its share of the bonds, so a formally empty shell has one too.", "What a shell has below the lowest energy that is counted, as in the 2s bands of N, O and F, is left out, so its count can be short.", "Energies are from the valence-band top, and states are counted down to −12 eV. A shell may have gaps between its marks, so its centre is a mean and needn't be a level. Weight in a distant band can pull a mark far out, and the centre too.", "The U lowers the filled states of the shell that it acts on and raises the empty ones, so these figures depend on its size.", "The shares of the highest filled and the lowest empty state are means over any states that are degenerate with them. Those within 0.3 eV can differ, since a flatter band nearby can outweigh that state.", "The rest of the states lies in shells that aren't named, such as most elements' outer s, or in no orbital, as between the atoms. Most metals' empty p shells aren't projected on, so their neighbours' counts and shares take in part of that weight.", "The remaining notes are on the crystal's structure and ground state.", "In our tests on oxides, the gap in r²SCAN with a U missed measured ones by 0.5 eV on average, and was about as often too wide as too narrow.", "r²SCAN+U can choose the wrong magnetic order, or give one to a crystal that really has none."], "caution": "The crystal's structure or ground state is in some doubt; see the notes after the results.", "structure": {"cell": {"a": 5.504, "b": 8.248, "c": 6.287}, "sites": [["Co", "4a", 0, 0, 0], ["Cr", "4c", 0, 0.3593, 0.25], ["O", "8f", 0, 0.2457, 0.042], ["O", "8g", 0.2527, 0.4756, 0.25]], "relaxed_in": "r²SCAN+U (U = 2.3 eV on Co and 1 eV on Cr)", "starting_structure": "a measured one from the Crystallography Open Database"}, "values": {"filled_shells": {"Co 3d": {"electrons_per_atom": 7.1, "centre_eV": -2.69, "lower_mark_eV": -5.5, "upper_mark_eV": -0.5}, "Cr 3d": {"electrons_per_atom": 3.9, "centre_eV": -4.54, "lower_mark_eV": -5.8, "upper_mark_eV": -2.3}, "O 2p": {"electrons_per_atom": 4.8, "centre_eV": -3.33, "lower_mark_eV": -5.6, "upper_mark_eV": -1.2}}, "shares_within_0.3_eV_of_the_valence_band_top_percent": {"Co 3d": 57, "O 2p": 39, "Cr 3d": 3, "the rest": 1}, "shares_within_0.3_eV_of_the_conduction_band_bottom_percent": {"Cr 3d": 54, "O 2p": 33, "Co 3d": 7, "the rest": 6}, "shares_of_the_highest_filled_state_percent": {"O 2p": 52, "Co 3d": 45, "Cr 3d": 1, "the rest": 1}, "shares_of_the_lowest_empty_state_percent": {"Cr 3d": 59, "O 2p": 31, "Co 3d": 2, "the rest": 8}}, "ground_state": {"method": "r²SCAN+U", "program": "our DFT code", "energy_above_hull_meV_per_atom": 0, "magnetic_order": "antiferromagnetic"}, "notes_on_the_results": {"notes": ["The remaining notes are on the crystal's structure and ground state.", "The electrons with a U may settle in several states, and this is the lowest that a search found in this cell."]}, "run_times": {"this_property": ["Our DFT code, r²SCAN+U single point with density of states (24 atoms, 60 k-points, 594-point k-mesh for the density of states, spin-polarised): 67 s on 16 vCPUs (Intel Xeon)."]}}